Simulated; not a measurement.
{"formula": "HgGa2Se4", "space_group": "I-4", "property": "Seebeck coefficient against doping and temperature", "of": {"carriers": "electrons"}, "method": {"name": "Boltzmann equation at a constant relaxation time, on r²SCAN's bands with spin–orbit coupling and without rVV10", "program": "The DFT code and BoltzTraP2 26.3.1", "known_error": "In our only tests with gaps over 1 eV in r²SCAN, on three oxides and TiCoSb, whose gaps reach 2.2 eV, it fell short of all 14 measured coefficients, typically by a third."}, "notes": ["BoltzTraP2 interpolated the bands from 169 k-points that symmetry leaves distinct, and misses further points near the edges by about 1 meV.", "Each mass is that of one parabolic band with as many electrons and the same conductivity or Seebeck coefficient.", "The values without an axis are for grains of all orientations side by side.", "While one sign of carrier conducts, the coefficient depends on how the relaxation time changes with energy, and not on its length. The second set of values has scattering in proportion to the density of states, which in doped crystals missed measurements by more, nearly always falling short, and sometimes had the wrong sign.", "Doping only moves the Fermi level in the static crystal's bands, which is crude at 10²¹ per cm³. Phonon drag and polarons are left out, and whether the crystal can be so doped or so heated isn't calculated.", "The remaining notes are on the crystal's structure and ground state.", "The gap in r²SCAN+rVV10 is typically 20 to 30% too narrow, by our tests.", "With spin–orbit coupling a gap in r²SCAN+rVV10 is usually too narrow, so it needn't be nearer the real one than the gap without."], "caution": "Some of these results are doubtful; see the notes after them.", "values": {"net_doping_per_cm3": [1e+18, 1e+19, 1e+20, 1e+21], "seebeck_coefficient_microvolt_per_K": {"300 K": [-252, -93, -26, null], "600 K": [-343, -162, -58, null], "900 K": [-403, -216, -94, null]}, "seebeck_coefficient_with_scattering_by_density_of_states_microvolt_per_K": {"300 K": [-200, -56, -4, null], "600 K": [-285, -110, -6, null], "900 K": [-337, -151, -16, null]}, "seebeck_coefficient_by_axis_microvolt_per_K": {"a": {"300 K": [-252, -93, -26, null], "600 K": [-343, -162, -58, null], "900 K": [-403, -216, -94, null]}, "c": {"300 K": [-252, -93, -27, null], "600 K": [-344, -163, -59, null], "900 K": [-404, -217, -95, null]}}, "conductivity_over_relaxation_time_1e18_per_ohm_m_s": {"300 K": [0.18, 1.7, 12, null], "600 K": [0.17, 1.6, 11, null], "900 K": [0.15, 1.5, 11, null]}, "conductivity_over_relaxation_time_by_axis_1e18_per_ohm_m_s": {"a": {"300 K": [0.21, 1.9, 13, null], "600 K": [0.19, 1.8, 13, null], "900 K": [0.18, 1.7, 13, null]}, "c": {"300 K": [0.13, 1.2, 8.1, null], "600 K": [0.11, 1.1, 8.0, null], "900 K": [0.1, 1.0, 7.7, null]}}, "undoped_seebeck_coefficient_microvolt_per_K": {"900 K": -567}, "undoped_seebeck_coefficient_with_scattering_by_density_of_states_microvolt_per_K": {"900 K": -741}, "undoped_seebeck_coefficient_by_axis_microvolt_per_K": {"a": {"900 K": -594}, "c": {"900 K": -482}}, "undoped_conductivity_over_relaxation_time_1e18_per_ohm_m_s": {"900 K": 0.0014}, "undoped_conductivity_over_relaxation_time_by_axis_1e18_per_ohm_m_s": {"a": {"900 K": 0.0015}, "c": {"900 K": 0.00098}}, "undoped_carriers_of_each_sign_per_cm3": {"900 K": 7700000000000000.0}, "fermi_level_above_the_conduction_band_bottom_eV": {"300 K": [0.0, 0.1, 0.41, null], "600 K": [-0.07, 0.08, 0.39, null], "900 K": [-0.17, 0.04, 0.37, null]}, "conductivity_mass_in_electron_masses": {"300 K": [0.15, 0.17, 0.24, null], "600 K": [0.17, 0.18, 0.25, null], "900 K": [0.19, 0.19, 0.25, null]}, "seebeck_mass_in_electron_masses": {"300 K": [0.15, 0.15, 0.19, null], "600 K": [0.15, 0.16, 0.21, null], "900 K": [0.16, 0.17, 0.24, null]}, "highest_power_factor_over_relaxation_time_1e10_W_per_m_K2_s": {"300 K": 1.6, "600 K": 5.5, "900 K": 14}, "doping_at_that_power_factor_per_cm3": {"300 K": 5e+18, "600 K": 2e+20, "900 K": 2e+20}, "seebeck_coefficient_at_that_power_factor_microvolt_per_K": {"300 K": -135, "600 K": -57, "900 K": -86}, "with_a_coefficient_of_at_least_100_microvolt_per_K": {"highest_power_factor_over_relaxation_time_1e10_W_per_m_K2_s": {"600 K": 4.2, "900 K": 9.0}, "doping_at_that_power_factor_per_cm3": {"600 K": 2e+19, "900 K": 8e+19}, "seebeck_coefficient_at_that_power_factor_microvolt_per_K": {"600 K": -135, "900 K": -101}}, "gap_of_these_bands_eV": 1.32}, "structure": {"cell": {"a": 5.756, "c": 10.782}, "sites": [["Hg", "2a", 0, 0, 0], ["Ga", "2b", 0, 0, 0.5], ["Ga", "2c", 0, 0.5, 0.25], ["Se", "8g", 0.2227, 0.24, 0.64]], "relaxed_in": "r²SCAN+rVV10", "starting_structure": "a calculated one from the Materials Project"}, "ground_state": {"method": "r²SCAN+rVV10", "program": "dft", "energy_above_hull_meV_per_atom": 0, "magnetic_order": "none"}, "notes_on_the_results": {"notes": ["The bands have a gap of 1.32 eV, against a gap of 1.44 eV without spin–orbit coupling.", "Within 0.3 eV of their bottom, the conduction bands have minima at Γ (one valley).", "The undoped values hang on the gap, and the coefficient above all on the assumption that electrons and holes have the same relaxation time. At 900 K they hold only for a perfect crystal, since a real one's defects can outnumber so few carriers. At 300 and 600 K the gap is too wide for the sums to give them.", "A null Seebeck coefficient at one doping is where the Fermi level would lie over 0.5 eV beyond the gap, which wasn't calculated.", "The highest power factor is sought among the dopings of 10¹⁷ to 10²¹ per cm³ that give the coefficient the carriers' own sign, and leave the Fermi level within 0.5 eV of the gap. At 600 and 900 K it is still rising at one of those limits. At 600 and 900 K its coefficient is under 100 μV/K in size, so the carriers' own conduction of heat would leave a poor thermoelectric."]}, "run_times": {"this_property": ["r²SCAN single point, 2 runs (7 atoms): 8 s (4×4×4 k-mesh) and 13 s (245 k-points) on 4 vCPUs (Intel Xeon).", "r²SCAN single point with band energies, 2 runs (7 atoms, 4×4×4 k-mesh): 7 s (bands at 3 k-points) and 16 s (bands at 62 k-points) on 4 vCPUs (Intel Xeon).", "r²SCAN+SOC single point with band energies, 4 runs (7 atoms, 4×4×4 k-mesh): from 12 s (bands at 18 k-points) to 26 s (bands at 112 k-points) on 16 vCPUs (AMD EPYC), summing to 67 s.", "BoltzTraP2, band interpolation and Boltzmann transport (7 atoms, 10 bands, 169 irreducible k-points): 10 s on 4 vCPUs (AMD EPYC).", "BoltzTraP2, band interpolation and search for valleys (7 atoms, 10 bands, 169 irreducible k-points): 8 s on 4 vCPUs (AMD EPYC).", "Together these used 22 vCPU-minutes."]}}